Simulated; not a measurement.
{"formula": "ZnO", "space_group": "P6_3mc", "property": "relaxed structure and ground state", "method": {"name": "optB86b-vdW", "program": "VASP 6.6.1", "in_general": "The crystal is relaxed with density functional theory in VASP, a plane-wave PAW code, using optB86b-vdW, a nonlocal van der Waals functional, with spin. DFT starts from a learned potential's guess (PET-MAD or PET-OMat) where that lies near the starting structure, and from the starting structure too where the guess goes far. A few collinear magnetic orders are tried wherever a moment survives, and the relaxation keeps the starting symmetry unless such an order lowers it. All this is at 0 K, for perfectly ordered crystals, without zero-point energy, spin–orbit coupling or a Hubbard U. VASP gives the energies, forces and stresses, and our own optimiser moves the atoms and the cell, with the stress corrected for the finite cutoff."}, "values": {"volume_Å3_per_atom": 12.02, "density_g_per_cm3": 5.62, "formation_energy_eV_per_atom": -1.556, "band_gap_eV": 0.78, "least_direct_gap_eV": 0.78, "magnetic_order": "none"}, "structure": {"cell": {"a": 3.251, "c": 5.254}, "sites": [["Zn", "2b", "1/3", "2/3", 0], ["O", "2b", "1/3", "2/3", 0.3786]], "relaxed_in": "optB86b-vdW", "starting_structure": "a measured one from the Crystallography Open Database", "before_relaxation": {"space_group": "P6_3mc", "cell": {"a": 3.249, "c": 5.206}, "sites": [["Zn", "2b", "1/3", "2/3", 0], ["O", "2b", "1/3", "2/3", 0.379]]}}, "measured": ["Measured at 298 K: a = 3.249 Å and c = 5.206 Å (Schreyer et al., Journal of Applied Crystallography, 2014; COD 2300450). The relaxed volume is 1.1% larger. In the measured cell, the relaxed fractional coordinates put every atom within 0.01 Å of its measured place."], "notes_on_the_results": {"notes": ["Relaxed ZnO: space group P6_3mc, 4 atoms in the primitive cell, 12.02 Å³ per atom, 5.62 g/cm³", "Neighbours: Zn has 4 O (3 at 1.98 and 1 at 1.99 Å) [ZnO₄ tetrahedron]. O has 4 Zn (3 at 1.98 and 1 at 1.99 Å). The shortest Zn–Zn distance is 3.23 Å.", "Formation energy: −1.556 eV per atom, from hcp Zn (space group P6_3/mmc) and O₂ molecules.", "Magnetism: no moments survive from a start with parallel spins.", "Band gap (optB86b-vdW): 0.78 eV, direct, at Γ."]}, "run_times": {"this_calculation": ["VASP, optB86b-vdW single point, 3 runs (4 atoms): from 17 s (144 k-points, spin-polarised, light settings) to 28 s (486 k-points) on 16 vCPUs (AMD EPYC), summing to 62 s.", "The learned potential PET-OMat, finite-difference Hessian to precondition DFT's relaxation (4 atoms): 8 s on 4 vCPUs (AMD EPYC).", "VASP, optB86b-vdW relaxation (4 atoms, 245 k-points, 3 steps): 44 s on 16 vCPUs (AMD EPYC).", "VASP, optB86b-vdW single point with band energies (4 atoms, 486 k-points, bands at 191 k-points): 49 s on 16 vCPUs (AMD EPYC).", "Together these used 42 vCPU-minutes."]}}